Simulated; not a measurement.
{"formula": "Sr6YRh(BO3)6", "space_group": "R-3", "property": "point defect", "of": {"defect": "interstitial H"}, "method": {"name": "r²SCAN supercell at one k-point, searched from several starting structures in PBEsol, corrected for its size, and set against HSE06's band edges", "program": "VASP 6.6.1, with our DFT code for the band edges and the permittivity, and pydefect 0.10.1 for the correction"}, "notes": ["Charges from +1 to −1 were calculated, in a supercell of 128 atoms whose images lie 12.2 Å apart. There, at one mean-value k-point, away from Γ, VASP relaxed twelve defect structures with PBEsol, and then, with r²SCAN, the best at each charge that the defect held. A relaxation stops, often at its first step in the second functional, once it is predicted to gain under 4 meV more in the first or 8 meV in the second, and that gain is counted. One that runs out of steps may have up to 50 meV left. The size correction (after Kumagai and Oba) uses a static permittivity of 10.1 to 10.3 by axis.", "Only its likeliest places were calculated, so a lower one may have been missed. Only the nearest neighbours are listed, so longer bonds may be left out.", "The remaining notes are on the crystal's structure and ground state.", "In our tests on compounds of Rh, Ir, Pd, Pt or Au with oxygen or a halogen, the gap in r²SCAN was typically 30 to 50% narrower than HSE06's, which may itself be too wide."], "caution": "Some of these results are doubtful; see the notes after them.", "structure": {"cell": {"a": 12.231, "c": 9.116}, "sites": [["Sr", "18f", 0.0427, 0.4708, 0.3034], ["Y", "3a", 0, 0, 0], ["Rh", "3b", 0, 0, 0.5], ["B", "18f", 0.0562, 0.1928, 0.2408], ["O", "18f", 0.0071, 0.2631, 0.1873], ["O", "18f", 0.0322, 0.8726, 0.1534], ["O", "18f", 0.0419, 0.1631, 0.3895]], "relaxed_in": "r²SCAN", "starting_structure": "a calculated one from the Materials Cloud three-dimensional crystals database, as copied in the data set Massive Atomic Diversity"}, "values": {"stable_charges": null, "transition_levels": null, "formation_energy_with_fermi_level_at_valence_band_top_eV": null, "formation_energy_with_fermi_level_in_mid_gap_eV": null}, "ground_state": {"method": "r²SCAN", "program": "our DFT code", "energy_above_hull_meV_per_atom": 0, "magnetic_order": "none"}, "notes_on_the_results": {"notes": ["The band edges are HSE06's, by our DFT code, 4.4 eV apart. Aligned by the mean electrostatic potential, HSE06's valence-band top lies 1.10 eV below r²SCAN's, and its conduction-band bottom 0.54 eV above r²SCAN's, whose gap is 2.75 eV with the supercell's settings. Unless it is said below, a deep level stays put while those edges move, so its depth changes by that edge's shift.", "The defect's levels aren't settled, since at a charge of −1 a run didn't finish or didn't settle.", "The study goes on without counting those runs of the defect, so none of the numbers below is settled. As the Fermi level rises through the gap, the defect's charge goes from +1 to 0, then −1. (+1/0) lies 2.98 eV above the valence-band top and 1.41 eV below the conduction-band bottom. (0/−1) lies 3.12 eV above the valence-band top and 1.27 eV below the conduction-band bottom. A missing state could only deepen the donor level.", "At a charge of +1, it has 1 O at 0.99 Å. At a charge of 0, with one unpaired electron and 84% of the atoms' spin on one Rh, it has 1 O at 1.00 Å. At a charge of −1, it has 1 B at 1.27 Å.", "Formation energy, not settled: 1.29 eV with the Fermi level in mid-gap (−0.90 eV at the valence-band top and 0.80 eV at the conduction-band bottom), under the conditions of growth that favour the defect most, with a chemical potential, counted from the element at 0 K, of −0.74 eV for H, in equilibrium with elemental Rh, solid Sr₃(BO₃)₂ from the Materials Project, solid YBO₃ (structure by analogy) and solid SrBO₂(OH) (structure by analogy). Steam and other gaseous compounds are counted only as solids at 0 K, so in a crystal that hydrogen reduces easily the true energy is higher. Where the energy is below zero, the defect would form until it had moved the Fermi level. From H₂ gas at 1000 K and 1 bar, whatever else that would form, H⁺ costs −0.93 eV with the Fermi level at the valence-band top.", "At a charge of 0 the defect can capture a hole from the valence-band top, which frees 2.98 eV. Its luminescence isn't settled, since its levels aren't, so these numbers are only for information. The atoms then move, by 4.3 amu^½ Å in mass-weighted distance, and give 1.65 eV to phonons, so the emission peaks at 1.32 eV. Of that relaxation, 0.28 eV is the correction for the cell's size, mostly for the ions' polarisation beyond it. The motion and its forces are only those within the cell. By the forces that set off that motion, the phonons' mean energy is 59 meV, and so the Huang–Rhys factor is 28. That makes the band 0.74 eV wide at half its height in the cold, and 0.82 eV at 300 K. The two states' parabolas cross 0.26 eV up, which is the classical barrier to capture without light. Any error in HSE06's gap passes into these energies.", "At a charge of −1 at least one starting structure didn't settle, or rearranged the whole cell, and is left out."], "on_the_method": {"known_error": "This sort of defect wasn't checked systematically, but donors' levels deeper than 0.1 eV were 0.4 eV from measured ones on average, and anion vacancies' 0.6 eV; formation energies were 0.5 eV off for Schottky and Frenkel pairs, nearly all in halides, and a like calculation of neutral oxygen vacancies was 0.8 eV off."}}, "run_times": {"this_property": ["Our DFT code, r²SCAN single point (32 atoms, 3×3×3 k-mesh): 12 s on 4 vCPUs (AMD EPYC).", "Our DFT code, HSE06 single point with band energies (32 atoms, 3×3×3 k-mesh, bands at 2 k-points): 1.7 min on 16 vCPUs (AMD EPYC).", "Our DFT code, r²SCAN single point with band energies (32 atoms, 4×4×4 k-mesh, bands at 4 k-points): 8 s on 16 vCPUs (AMD EPYC).", "Our DFT code, r²SCAN DFPT Γ-point phonons, permittivity and Born charges with their ground state (32 atoms, 54 k-points, further k-points of its own for the field's response): 95 s on 16 vCPUs (AMD EPYC).", "pydefect, finite-size charge corrections, 13 runs: 2 to 4 s each on 4 vCPUs, summing to 35 s.", "Its runs, timed or not, include those on the perfect crystal, and any on an element, but not those behind its hull of competing phases."]}}